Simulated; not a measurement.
{"material": "amorphous Co₃₂B₃₁Ni₂₉Si₈", "family": "amorphous magnets", "design": {"base": "Co", "second": "Ni", "second_percent": 29, "third": "B", "third_percent": 31, "fourth": "Si", "fourth_percent": 8}, "nominal_atomic_percent": {"B": 31.0, "Co": 32.0, "Ni": 29.0, "Si": 8.0}, "method": "One cell of this glass, which learned potentials quenched from the melt and DFT then relaxed. One cell's values scatter about the glass's. So fast a quench leaves more disorder than a real glass has, and the composition may really crystallise or unmix. VASP then calculated the cells in r²SCAN at one k-point, with collinear spin from a ferromagnetic start. A cell counts as relaxed if no force is over 0.15 eV/Å. A learned potential proposes how the ions follow a strain, and directions in which it slides are pinned. That can leave one cell's modulus a fifth too high. The moduli are Voigt's averages, an upper bound. Neighbours are counted within the mean of their solid-angle shells (but within 0.4 Å of the sum of their covalent radii for a pair of B or P with B, Si, P or Ge), and their means are over the atoms. The mean bond length averages each kind of bond's median. The formation energy is from the elements' crystals and molecules, whose runs had their own cutoff and k-meshes, with no correction.", "check_against_measurements": {"summary": "Against 43 measurements on amorphous films, ribbons and bulk glasses of Fe, Co and Ni, this method's saturation magnetisation was 0.03 T high on average, and its root-mean-square error in a change was 0.20 T. Over amorphous metals of all sorts, those errors were 3% high and 9% for 31 densities, and 9% low and 17% for 58 Young's moduli. Nothing else was compared for such magnets. Most of those magnetisations were measured at room temperature, while the calculation is at 0 K, so an alloy that has a moment here may have a low Curie temperature, or be no ferromagnet at all. Iron alloys with Cr or Mo came out 0.25 T too high on average, and up to 0.43.", "properties": {"saturation magnetisation μ₀Mₛ": {"bar": "missed, with an error in a change of 0.20 T, against a bar of 0.15 and 0.52 for predicting no change", "least_change_taken_as_resolved": "0.21 T"}, "density": {"bar": "missed, with an error in a change of 9%, against a bar of 5.5% and 80% for predicting no change", "least_change_taken_as_resolved": "10%"}, "Young's modulus": {"bar": "missed, with an error in a change of 17% (20% among films), against a bar of 11% and 81% for predicting no change", "least_change_taken_as_resolved": "22%"}}}, "caution": "Some of these results are doubtful; see the notes after them.", "atoms_in_the_cell": {"B": 31, "Co": 33, "Ni": 29, "Si": 8}, "density_g_per_cm3": 7.609, "youngs_modulus_gpa": 198.801, "mean_coordination": 11.564, "mean_bond_length_angstrom": 2.335, "formation_energy_ev_per_atom": -0.139, "bulk_modulus_gpa": 227.32, "shear_modulus_gpa": 73.399, "failures": ["The run was lost."], "structure_from_the_learned_potential": {"cubic_cell_side_angstrom": 9.738, "positions_angstrom": {"B": [[4.428, 4.515, 0.241], [3.867, 8.116, 4.535], [6.7, 7.852, 0.741], [2.176, 1.172, 4.609], [3.285, 1.926, 9.146], [1.453, 5.172, 5.153], [1.631, 2.83, 9.052], [1.288, 4.725, 1.469], [9.206, 5.165, 7.598], [6.273, 4.439, 0.792], [0.044, 8.816, 6.094], [2.573, 2.391, 5.854], [8.304, 5.554, 3.855], [9.058, 4.724, 0.996], [4.58, 4.52, 4.274], [7.535, 4.11, 4.972], [9.681, 6.561, 8.773], [4.849, 0.936, 8.906], [1.451, 9.531, 7.315], [2.302, 9.457, 1.926], [6.535, 2.924, 1.895], [6.549, 7.964, 6.366], [1.803, 6.226, 9.237], [1.487, 3.493, 2.647], [2.343, 7.902, 7.087], [9.732, 2.432, 3.157], [5.207, 1.171, 4.442], [1.527, 9.554, 3.505], [3.884, 2.179, 2.192], [8.409, 1.6, 6.753], [6.224, 7.38, 3.33]], "Co": [[5.258, 6.564, 5.057], [8.583, 2.439, 4.838], [3.308, 9.471, 8.235], [3.172, 4.249, 5.812], [5.731, 8.937, 4.659], [2.75, 3.265, 0.953], [2.736, 4.878, 3.463], [2.209, 7.656, 3.159], [3.619, 0.084, 3.521], [0.608, 4.594, 9.214], [9.172, 5.113, 5.57], [5.791, 4.54, 8.483], [1.2, 3.136, 4.552], [2.06, 8.987, 5.374], [6.58, 0.279, 0.321], [0.54, 1.149, 6.021], [1.879, 1.559, 2.624], [8.748, 7.298, 7.121], [4.792, 4.057, 2.212], [3.793, 2.568, 4.143], [7.946, 3.588, 7.082], [7.832, 9.464, 6.053], [2.165, 1.689, 7.577], [5.856, 9.638, 7.566], [5.627, 1.154, 2.454], [3.909, 0.787, 5.915], [2.828, 6.657, 5.38], [0.512, 7.154, 5.052], [7.667, 7.255, 4.696], [5.478, 6.24, 0.851], [1.194, 8.105, 8.755], [7.971, 5.495, 9.159], [5.721, 4.167, 5.909]], "Ni": [[7.532, 8.765, 2.424], [3.769, 0.627, 0.934], [3.524, 6.914, 8.543], [1.366, 6.051, 7.225], [6.393, 5.338, 3.492], [8.483, 8.087, 9.704], [2.83, 8.053, 0.784], [1.466, 0.742, 9.737], [6.411, 1.777, 6.035], [9.396, 9.455, 4.159], [7.843, 6.288, 1.807], [4.491, 2.554, 7.513], [3.044, 4.4, 8.474], [6.255, 2.936, 3.905], [5.094, 8.432, 2.067], [5.178, 2.568, 0.306], [6.334, 7.242, 8.295], [0.428, 5.305, 3.24], [0.53, 6.562, 1.064], [9.232, 9.65, 7.92], [4.374, 8.084, 6.594], [8.165, 1.529, 2.242], [2.993, 5.688, 1.029], [7.715, 3.122, 0.245], [0.364, 9.176, 1.756], [0.917, 3.67, 6.866], [0.287, 2.804, 1.126], [8.237, 3.906, 2.666], [9.512, 2.229, 8.428]], "Si": [[4.898, 8.494, 9.51], [4.241, 6.429, 2.867], [7.294, 0.704, 4.093], [8.85, 0.686, 0.287], [7.094, 5.756, 6.674], [4.429, 5.656, 7.009], [9.392, 7.48, 3.013], [6.698, 1.994, 8.283]]}}, "structure_relaxed_by_dft": {"cubic_cell_side_angstrom": 9.719, "positions_angstrom": {"B": [[4.405, 4.486, 0.257], [3.849, 8.095, 4.511], [6.695, 7.837, 0.731], [2.168, 1.195, 4.576], [3.257, 1.899, 9.12], [1.441, 5.145, 5.153], [1.635, 2.826, 8.994], [1.32, 4.743, 1.497], [9.235, 5.1, 7.588], [6.225, 4.386, 0.825], [0.05, 8.83, 6.099], [2.604, 2.398, 5.867], [8.282, 5.505, 3.838], [9.059, 4.715, 0.986], [4.566, 4.521, 4.245], [7.5, 4.121, 4.951], [9.695, 6.524, 8.785], [4.82, 0.942, 8.886], [1.428, 9.475, 7.267], [2.272, 9.468, 1.888], [6.522, 2.892, 1.893], [6.507, 7.94, 6.343], [1.825, 6.245, 9.237], [1.471, 3.49, 2.633], [2.346, 7.887, 7.043], [9.701, 2.512, 3.114], [5.232, 1.172, 4.451], [1.518, 9.574, 3.47], [3.852, 2.203, 2.152], [8.373, 1.605, 6.751], [6.241, 7.335, 3.276]], "Co": [[5.252, 6.551, 5.039], [8.576, 2.457, 4.82], [3.275, 9.446, 8.235], [3.186, 4.271, 5.83], [5.717, 8.908, 4.646], [2.704, 3.295, 0.923], [2.709, 4.874, 3.48], [2.204, 7.646, 3.143], [3.613, 0.076, 3.515], [0.664, 4.593, 9.217], [9.155, 5.1, 5.57], [5.836, 4.459, 8.472], [1.211, 3.107, 4.537], [2.042, 8.981, 5.324], [6.553, 0.299, 0.344], [0.506, 1.176, 6.007], [1.933, 1.591, 2.612], [8.696, 7.295, 7.156], [4.766, 4.046, 2.216], [3.8, 2.557, 4.141], [7.895, 3.59, 7.069], [7.829, 9.42, 6.058], [2.133, 1.64, 7.532], [5.817, 9.621, 7.52], [5.598, 1.102, 2.462], [3.95, 0.706, 5.935], [2.821, 6.621, 5.366], [0.491, 7.147, 5.076], [7.654, 7.21, 4.704], [5.48, 6.206, 0.824], [1.174, 8.114, 8.753], [7.952, 5.507, 9.099], [5.692, 4.152, 5.88]], "Ni": [[7.525, 8.747, 2.426], [3.758, 0.611, 0.925], [3.509, 6.93, 8.5], [1.353, 6.058, 7.229], [6.375, 5.31, 3.489], [8.476, 8.096, 9.684], [2.81, 8.033, 0.77], [1.447, 0.773, 0.011], [6.405, 1.756, 6.036], [9.391, 9.396, 4.165], [7.834, 6.28, 1.793], [4.447, 2.524, 7.486], [3.107, 4.419, 8.443], [6.263, 2.906, 3.893], [5.079, 8.39, 2.067], [5.15, 2.541, 0.339], [6.271, 7.204, 8.27], [0.404, 5.285, 3.25], [0.529, 6.533, 1.07], [9.245, 9.677, 7.917], [4.36, 8.055, 6.561], [8.143, 1.536, 2.267], [3.01, 5.693, 1.038], [7.686, 3.127, 0.237], [0.349, 9.158, 1.755], [0.969, 3.667, 6.846], [0.262, 2.791, 1.115], [8.19, 3.916, 2.598], [9.476, 2.271, 8.418]], "Si": [[4.884, 8.485, 9.518], [4.248, 6.389, 2.886], [7.308, 0.682, 4.108], [8.83, 0.724, 0.303], [7.075, 5.736, 6.654], [4.494, 5.684, 7.023], [9.364, 7.452, 2.988], [6.663, 1.995, 8.286]]}}, "notes_on_the_results": {"known_limit": "This method's moduli of metallic glasses are probably too high for r²SCAN, because DFT's stresses are taken along the ions' moves that a learned potential proposes. "}, "run_times": ["melt and quench on the learned potential PET-OMat-S 1.0 (with VASP's single points, to correct its pressure), 4 runs (99 to 101 atoms): 1,766 to 3,031 s each on 16 vCPUs (AMD EPYC, Intel Xeon).", "r²SCAN relaxation in VASP, 4 runs (99 to 101 atoms): 989 to 2,267 s each on 16 vCPUs (AMD EPYC).", "r²SCAN elastic constants in VASP, 4 runs (99 to 101 atoms): 2,049 to 3,325 s each on 16 vCPUs (AMD EPYC)."]}